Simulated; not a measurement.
{"formula": "Ba4As2O", "space_group": "I4/mmm", "property": "surface energy and band edges", "of": {"face": "(1 0 3)", "termination": "half a plane of Ba, with Ba at 0.10 Å and As at 1.56 Å beneath it as cut"}, "method": {"name": "r²SCAN+rVV10 on a slab", "program": "dft"}, "notes": ["The cut leaves half of one plane on each side, and a face that ends in a whole plane can have very different values.", "The cut breaks 13.5 Ba–As (3.47 to 3.69 Å) and 5.1 Ba–O (2.57 to 3.02 Å) bonds per nm², for the two new faces together.", "The slab is bare and stoichiometric. A learned potential (PET-OMat) chose its cut and starting positions, from which r²SCAN+rVV10 relaxed it, with its middle held."], "caution": "Some of these results are doubtful; see the notes after them.", "structure": {"cell": {"a": 5.135, "c": 17.232}, "sites": [["Ba", "4c", 0, 0.5, 0], ["Ba", "4e", 0, 0, 0.1751], ["As", "4e", 0, 0, 0.3641], ["O", "2a", 0, 0, 0]], "relaxed_in": "r²SCAN+rVV10", "starting_structure": "a calculated one from the Materials Project", "slab": {"atoms": 56, "thickness_A": 15.3, "surface_cell": {"a": 10.27, "b": 11.84, "gamma": 102.5}}}, "values": {"surface_energy_J_per_m2": null, "ionisation_energy_eV": null, "electron_affinity_eV": null}, "ground_state": {"method": "r²SCAN+rVV10", "program": "dft", "energy_above_hull_meV_per_atom": 0, "magnetic_order": "none"}, "notes_on_the_results": {"notes": ["More than 3.5 Å below the face, neighbouring atoms move 0.5 Å against each other as the slab relaxes, so it may no longer be a piece of this crystal. So its figures are unreliable, and none is given as a value.", "The remaining notes are on the crystal's structure and ground state.", "At its size, the gap in r²SCAN+rVV10 is typically 20 to 40% too narrow, by our tests, and can be under half the real one."], "on_the_method": {"known_error": "None applies, since it gives no value."}}, "run_times": {"this_property": ["The learned potential PET-OMat, first guess at the structure, which DFT may not use (7 atoms): 11 s on 4 vCPUs (AMD EPYC).", "The learned potential PET-OMat, screening and relaxations of candidate slabs, 4 runs (at most 128 atoms): from 27 s (1 face) to 4.2 min (14 faces) on 16 vCPUs, summing to 6.2 min.", "r²SCAN+rVV10 relaxation in a fixed cell, 7 runs (cell with vacuum): from 11 s (14 atoms, 25 k-points, 5 steps) to 2.8 min (70 atoms, 10 k-points, 10 steps) on 16 vCPUs (AMD EPYC), summing to 7.9 min.", "r²SCAN+rVV10 single point, 6 runs: from 14 s (7 atoms, 144 k-points) to 40 s (21 atoms, 8 k-points, cell with vacuum) on 4 vCPUs (AMD EPYC), summing to 2.0 min.", "r²SCAN+rVV10 single point, 9 runs: from 9 s (21 atoms, 36 k-points, cell with vacuum) to 1.9 min (70 atoms, 12 k-points, cell with vacuum) on 16 vCPUs (AMD EPYC), summing to 5.8 min.", "r²SCAN+rVV10 single point with band energies, 3 runs (cell with vacuum): from 21 s (21 atoms, 36 k-points, bands at 17 k-points) to 2.7 min (70 atoms, 12 k-points, bands at 18 k-points) on 16 vCPUs (AMD EPYC), summing to 4.5 min.", "r²SCAN+rVV10 single point with band energies, 2 runs (7 atoms, bands at 1 k-point): 6 s (64 k-points) and 10 s (147 k-points) on 4 vCPUs (AMD EPYC).", "HSE06 single point with band energies (7 atoms, 64 k-points, bands at 1 k-point): 21 s on 16 vCPUs (AMD EPYC).", "HSE06 single point, 3 runs (cell with vacuum): from 2.4 min (14 atoms, 16 k-points) to 2.1 h (42 atoms, 4 k-points) on 16 vCPUs (AMD EPYC), summing to 2.3 h.", "Together these used 44 vCPU-hours.", "These runs were for 4 cuts of its faces together."]}}